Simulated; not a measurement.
{"formula": "SrGaAlS4", "space_group": "P4/nbm", "property": "point defect", "of": {"defect": "interstitial H"}, "method": {"name": "HSE06 supercell at one k-point, with the atoms held where r²SCAN left them after a search in PBEsol, and corrected for its size", "program": "VASP 6.6.1, with our DFT code for the band gap and the permittivities, and pydefect 0.10.1 for the correction", "known_error": "Hydrogen's levels were 0.09 eV from measured ones on average in eight semiconductors, though in wide gaps it came out deep where a shallow state is also seen."}, "notes": ["Charges from +1 to −1 were calculated, in a supercell of 56 atoms whose images lie 11.9 Å apart. There, at one mean-value k-point, away from Γ, VASP relaxed nine defect structures with PBEsol, and then, with r²SCAN, the best at each charge that the defect held. A relaxation stops, often at its first step in the second functional, once it is predicted to gain under 4 meV more in the first or 8 meV in the second, and that gain is counted. One that runs out of steps may have up to 50 meV left. The size correction (after Kumagai and Oba) uses a static permittivity of 7.9 to 9.5 by axis.", "Only its likeliest places were calculated, so a lower one may have been missed. Only the nearest neighbours are listed, so longer bonds may be left out.", "The remaining notes are on the crystal's structure and ground state.", "The gap in r²SCAN is typically 20 to 30% too narrow, by our tests."], "caution": "Some of these results are doubtful; see the notes after them.", "values": {"host_band_gap_eV": 3.74, "stable_charges": [1, -1], "transition_levels": [{"charges": "+1/-1", "above_valence_band_eV": 2.65, "below_conduction_band_eV": 1.09}]}, "structure": {"origin_choice": 2, "cell": {"a": 7.487, "c": 5.948}, "sites": [["Sr", "2a", 0.25, 0.25, 0], ["Ga", "2d", 0.75, 0.25, 0.5], ["Al", "2c", 0.75, 0.25, 0], ["S", "8m", 0.0873, 0.9127, 0.2445]], "relaxed_in": "r²SCAN", "starting_structure": "a calculated one, made by putting other elements into a structure from the Materials Project or the Crystallography Open Database and relaxing it with the learned potential PET-OMat"}, "ground_state": {"method": "r²SCAN", "program": "our DFT code", "energy_above_hull_meV_per_atom": 21, "magnetic_order": "none"}, "notes_on_the_results": {"notes": ["VASP then ran HSE06 on four of the defect's structures and on the perfect cell, with the atoms held. Those are the states that were stable in r²SCAN or might become so, and the hybrid hasn't tested any other charge. The valence-band top is the perfect cell's highest level, moved by r²SCAN's step from its k-point to the true top, and the gap of 3.7 eV is HSE06's by our DFT code.", "As the Fermi level rises through the gap, the defect's charge goes from +1 to −1. (+1/−1) lies 2.65 eV above the valence-band top and 1.09 eV below the conduction-band bottom. It takes more than one electron at once (negative U), and there the charge 0 lies 0.55 eV higher.", "Counting from the valence-band top, the study from r²SCAN's energies, in the same gap, has (+1/−1) at 2.59 eV.", "At a charge of +1, it has 1 S at 1.32 Å. At a charge of −1, it has 2 Sr at 2.34 Å.", "HSE06 often makes so wide a gap too narrow, by a few tenths of an eV or, in the widest, by over 2 eV, so levels may lie further from one edge or both than is given, and one just inside the true gap may be missed."]}, "run_times": {"this_property": ["Our DFT code, r²SCAN single point (14 atoms, 36 k-points): 10 s on 4 vCPUs (AMD EPYC).", "Our DFT code, HSE06 single point with band energies (14 atoms, 16 k-points, bands at 2 k-points): 41 s on 16 vCPUs (AMD EPYC).", "Our DFT code, r²SCAN single point with band energies (14 atoms, 54 k-points, bands at 4 k-points): 9 s on 4 vCPUs (AMD EPYC).", "Our DFT code, r²SCAN DFPT Γ-point phonons, permittivity and Born charges with their ground state (14 atoms, 36 k-points, further k-points of its own for the field's response): 23 s on 16 vCPUs (AMD EPYC).", "pydefect, finite-size charge corrections, 18 runs: 2 to 4 s each on 4 vCPUs (Intel Xeon), summing to 39 s.", "Its runs, timed or not, include those on the perfect crystal, and the semilocal search for the defect's structures."]}}